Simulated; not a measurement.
{"formula": "Cs2LaInCl6", "space_group": "P2_1/c", "property": "relaxed structure and formation energy", "method": {"name": "r²SCAN+rVV10", "program": "dft"}, "notes": ["A learned potential took the relaxation's first steps, and DFT finished it. No distortion of lower symmetry was looked for, except any that an order of spins or orbitals brings, so the crystal may be unstable against one.", "The hull is built from a list of measured and predicted phases of these elements, in the same method. Most of those were relaxed by a learned potential and then loosely by DFT, which in a few left the potential's cell as it was.", "A label such as Cl1 counts that element's sites, in the structure's order.", "The formation energy is relative to bcc Cs, double hcp La, fcc In and Cl₂ molecules.", "Our list of phases has no other structure of this formula, so none was compared.", "The gap of a halide in r²SCAN+rVV10 is typically 25 to 35% too narrow, by our tests."], "structure": {"cell": {"a": 7.533, "b": 8.418, "c": 13.458, "beta": 122.39}, "sites": [["Cs", "4e", 0.2805, 0.0776, 0.7467], ["La", "2a", 0, 0, 0], ["In", "2d", 0.5, 0, 0.5], ["Cl", "4e", 0.1524, 0.0235, 0.2386], ["Cl", "4e", 0.2143, 0.7131, 0.0439], ["Cl", "4e", 0.3474, 0.1732, 0.0393]], "relaxed_in": "r²SCAN+rVV10", "before_relaxation": {"source": "a calculated one from the Alexandria database", "space_group": "P2_1/c", "cell": {"a": 8.026, "b": 8.391, "c": 13.967, "beta": 124.49}, "sites": [["Cs", "4e", 0.27, 0.0603, 0.7509], ["La", "2a", 0, 0, 0], ["In", "2d", 0.5, 0, 0.5], ["Cl", "4e", 0.1433, 0.0302, 0.234], ["Cl", "4e", 0.2338, 0.7247, 0.0499], ["Cl", "4e", 0.3243, 0.1877, 0.0434]]}}, "values": {"formation_energy_eV_per_atom": -2.263, "energy_above_hull_meV_per_atom": 64, "cohesive_energy_eV_per_atom": 3.89, "band_gap_eV": 3.55, "gap_is_direct": false, "least_direct_gap_eV": 3.56, "density_g_per_cm3": 3.37, "volume_Å3_per_atom": 36.03, "magnetic_order": "none", "dimensions_of_bonding": 3, "is_polar": false, "nearest_neighbours_Å": {"La–Cl": 2.78, "In–Cl": 3.07, "Cs–Cl": 3.46}, "neighbours": {"Cs": "9 Cl at 3.46 to 4.25 Å", "La": "6 Cl (2 at 2.78 and 4 at 2.79 Å) [LaCl₆ octahedron]", "In": "6 Cl (2 at 3.07, 2 at 3.09 and 2 at 3.13 Å) [InCl₆ octahedron, angles 83 to 97°]", "Cl1": "1 La at 2.78 Å, 1 In at 3.07 Å and 3 Cs (2 at 3.48 and 1 at 4.25 Å)", "Cl2": "1 La at 2.79 Å, 1 In at 3.09 Å and 3 Cs (1 at 3.50, 1 at 3.75 and 1 at 3.86 Å)", "Cl3": "1 La at 2.79 Å, 1 In at 3.13 Å and 3 Cs (1 at 3.46, 1 at 3.74 and 1 at 3.78 Å)"}, "lowest_mixture_of_other_formulas": [{"formula": "Cs2LaCl5", "space_group": "Pnma", "share_of_atoms": 0.6, "formation_energy_eV_per_atom": -2.646, "structure_is_from": "the Materials Project"}, {"formula": "Cs3In2Cl9", "space_group": "R-3c", "share_of_atoms": 0.233, "formation_energy_eV_per_atom": -1.942, "structure_is_from": "the Materials Project"}, {"formula": "LaCl3", "space_group": "P6_3/m", "share_of_atoms": 0.1, "formation_energy_eV_per_atom": -2.871, "structure_is_from": "the Materials Project"}, {"formula": "In", "share_of_atoms": 0.067}], "energy_above_that_mixture_meV_per_atom": 64}, "notes_on_the_results": {"notes": ["Through its 6 Cl, La shares corners with 6 In. Through its 6 Cl, In shares corners with 6 La. That count leaves out Cs.", "No moments survive from a start with parallel spins.", "The band gap is indirect, from the zone-boundary point k = (0, 0.5, 0.5) to Γ. The least direct gap lies at the zone-boundary point k = (0.5, 0, 0). Here k is in the reciprocal axes of the conventional cell."], "on_the_method": {"known_error": "On compounds with a large volume per atom in our tests, it missed measured formation enthalpies by 0.06 eV per atom and volumes by 1.7% on average. Its competing phases and elements may have used any of our builds. Put on one zero, their energies agreed within 0.13 meV per atom in nine of ten, but about one magnetic run in fifty ended in another state."}}, "run_times": {"relaxation_and_ground_state": ["The learned potential PET-MAD, first guess at the structure, which DFT may not use (20 atoms): 15 s on 4 vCPUs (AMD EPYC).", "r²SCAN+rVV10 single point (20 atoms, 18 k-points, spin-polarised): 12 s on 16 vCPUs (Intel Xeon).", "r²SCAN+rVV10 relaxation, 2 runs (20 atoms): 8 s (60 k-points, 2 steps) and 21 s (18 k-points, 7 steps) on 16 vCPUs.", "r²SCAN+rVV10 single point with band energies, 3 runs (20 atoms, 18 k-points): from 6 s (bands at 10 k-points) to 31 s (bands at 58 k-points) on 16 vCPUs, summing to 65 s.", "Together these used 29 vCPU-minutes."]}}